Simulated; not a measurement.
{"formula": "SrZr(BO3)2", "space_group": "R-3", "property": "surface energy and band edges", "of": {"face": "(0 0 0 1)", "termination": "half a plane of Sr, with BO3 at 1.54 Å beneath it as cut"}, "method": {"name": "r²SCAN on a slab, with HSE06 for the band edges that are marked so", "program": "dft", "known_error": "In our tests on ten faces, ionisation energies were on average 0.4 eV off in HSE06 and 0.8 in r²SCAN, and up to 1.1 and 1.7 too low (MgO), and seven faces' affinities 0.3 and 0.4 eV off on average, and up to 0.9 and 1.2; the surface energy is untested."}, "notes": ["The band edges are the crystal's own, and leave out the face's states in the gap.", "The cut leaves half of one plane on each side, and a face that ends in a whole plane can have very different values.", "The cut breaks 13.6 Sr–O (2.57 Å) bonds per nm², for the two new faces together.", "The slab is bare and stoichiometric. A learned potential (PET-OMat) chose its cut and starting positions, from which r²SCAN relaxed it, with its middle held. A reconstruction may have been missed.", "The remaining notes are on the crystal's structure and ground state.", "The gap in r²SCAN is typically 20 to 30% too narrow, by our tests."], "values": {"surface_energy_J_per_m2": 0.87, "ionisation_energy_eV": 5.0, "electron_affinity_eV": -0.27, "ionisation_energy_hse06_eV": 5.86, "electron_affinity_hse06_eV": -0.64, "filled_surface_states_above_valence_top_eV": 0.28, "tensile_surface_stress_averaged_over_directions_N_per_m": -2.8, "outer_atoms_move_out_from_slab_middle_A": {"Sr": -0.71}}, "structure": {"cell": {"a": 5.049, "c": 16.655}, "sites": [["Sr", "3a", 0, 0, 0], ["Zr", "3b", 0, 0, 0.5], ["B", "6c", 0, 0, 0.2401], ["O", "18f", 0.0375, 0.4268, 0.908]], "relaxed_in": "r²SCAN", "starting_structure": "a calculated one, made by putting other elements into a structure from the Materials Project or the Crystallography Open Database and relaxing it with the learned potential PET-OMat", "slab": {"atoms": 80, "thickness_A": 22.2, "surface_cell": {"a": 5.05, "b": 8.74, "gamma": 90.0}}}, "ground_state": {"method": "r²SCAN", "program": "dft", "energy_above_hull_meV_per_atom": 0, "magnetic_order": "none"}, "notes_on_the_results": {"notes": ["The slab's lowest empty level lies 0.8 eV below the crystal's conduction band. It isn't counted as a state of the face, since it is bound by under 0.7 eV, if at all, and so probably spreads into the vacuum."]}, "run_times": {"this_property": ["The learned potential PET-OMat, first guess at the structure, which DFT may not use (10 atoms): 10 s on 4 vCPUs (Intel Xeon).", "The learned potential PET-OMat, screening and relaxations of candidate slabs, 3 runs (at most 128 atoms): from 93 s (1 face) to 16 min (13 faces) on 16 vCPUs (AMD EPYC), summing to 19 min.", "r²SCAN relaxation in a fixed cell (30 atoms, 12 k-points, cell with vacuum, 6 steps): 4 s on one H100 GPU.", "r²SCAN relaxation in a fixed cell (40 atoms, 8 k-points, cell with vacuum, 7 steps): 27 s on 16 vCPUs (AMD EPYC).", "r²SCAN single point, 4 runs: from 5 s (10 atoms, 96 k-points) to 26 s (40 atoms, 12 k-points, cell with vacuum) on 4 vCPUs, summing to 61 s.", "r²SCAN relaxation in a fixed cell, 4 runs (cell with vacuum): from 35 s (60 atoms, 8 k-points, 7 steps) to 57 s (80 atoms, 8 k-points, 5 steps) on 16 vCPUs (Intel Xeon), summing to 2.9 min.", "r²SCAN single point, 5 runs (cell with vacuum): from 16 s (60 atoms, 6 k-points) to 49 s (80 atoms, 12 k-points) on 16 vCPUs (Intel Xeon), summing to 2.7 min.", "r²SCAN single point, 3 runs: from 13 s (20 atoms, 60 k-points) to 37 s (40 atoms, 6 k-points, cell with vacuum) on 4 vCPUs (Intel Xeon), summing to 69 s.", "r²SCAN single point with band energies, 3 runs (bands at 29 k-points, cell with vacuum): from 54 s (60 atoms, 12 k-points) to 92 s (80 atoms, 12 k-points) on 16 vCPUs (Intel Xeon), summing to 3.5 min.", "r²SCAN single point with band energies, 2 runs (10 atoms, bands at 1 k-point): 4 s (50 k-points) and 5 s (4×4×4 k-mesh) on 4 vCPUs (Intel Xeon).", "HSE06 single point with band energies (10 atoms, 50 k-points, bands at 2 k-points): 12 s on 16 vCPUs (Intel Xeon).", "HSE06 single point, 3 runs (6 k-points, cell with vacuum): from 64 s (30 atoms) to 87 s (60 atoms) on 16 vCPUs (Intel Xeon), summing to 3.8 min.", "Together these used 8.9 vCPU-hours and 4 s of an H100.", "These runs were for 3 cuts of its faces together."]}}